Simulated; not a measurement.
{"formula": "Cu6Al", "space_group": "R-3", "property": "orbital make-up of the electronic states", "method": {"name": "r²SCAN, with Löwdin's projections of the states", "program": "our DFT code", "known_error": "In our tests on 61 crystals, our DFT code and VASP agreed within 0.05 eV on a centre and 1 point on a share nine times in ten, but another choice of orbitals often changes a share by 10 to 60% of itself, and typically moves a centre by 0.1 eV, or by 0.3 for an early metal's d and 0.7 for a metal's p."}, "notes": ["Our DFT code projects the states on free atoms' orbitals, made orthogonal by Löwdin's method, and our own script averages over energy, so counts and shares are approximate.", "A shell's centre is the mean energy of the middle 80% of its filled states, over all its element's atoms, and its marks are the means around their 10% and 90% points. Its count includes its share of the bonds, so a formally empty shell has one too.", "Energies are from the Fermi level, and states are counted down to −12 eV, or −17 for Al 3p. A shell may have gaps between its marks, so its centre is a mean and needn't be a level. Weight in a distant band can pull a mark far out, and the centre too.", "Densities of states are of both spins, and are converged to about 5%, except beside narrow peaks and in dips. Those at the Fermi level are averaged over about 0.1 eV, so beside a steep edge they take in its tail."], "caution": "Some of these results are doubtful; see the notes after them.", "structure": {"cell": {"a": 10.684, "c": 2.529}, "sites": [["Cu", "18f", 0.0505, 0.241, 0.6392], ["Al", "3a", 0, 0, 0]], "relaxed_in": "r²SCAN", "starting_structure": "a calculated one from the Alexandria database"}, "values": {"filled_shells": {"Cu 3d": {"electrons_per_atom": 9.8, "centre_eV": -3.15, "lower_mark_eV": -4.6, "upper_mark_eV": -2.0}, "Al 3p": {"electrons_per_atom": 2.8, "centre_eV": -4.34, "lower_mark_eV": -7.9, "upper_mark_eV": -0.7}}, "states_at_the_fermi_level_per_eV_per_atom": 0.32, "mean_states_per_eV_per_atom_in_ranges_from_the_fermi_level": {"−1.5 to 0 eV": 0.37, "−0.3 to 0 eV": 0.32, "0 to 0.3 eV": 0.29, "0 to 1.5 eV": 0.25}, "shares_at_the_fermi_level_percent": {"Cu 3d": 30, "Al 3p": 20, "the rest": 50}, "states_at_the_fermi_level_per_eV_per_atom_of_its_element": {"Cu 3d": 0.11, "Al 3p": 0.44}}, "ground_state": {"method": "r²SCAN", "program": "our DFT code", "energy_above_hull_meV_per_atom": 73, "magnetic_order": "none"}, "notes_on_the_results": {"notes": ["Within 1.5 eV of the Fermi level the density of states, per eV and atom and averaged over about 0.1 eV, is highest (0.48) at the lower end of that range. Within 1.5 eV of the Fermi level it is lowest (0.20) at the upper end of that range.", "The rest of the states lies in shells that aren't named, such as most elements' outer s, or in no orbital, as between the atoms. At the Fermi level it is so large that the named shells are a poor description. Most metals' empty p shells aren't projected on, so their neighbours' counts and shares take in part of that weight."]}, "run_times": {"this_property": ["Our DFT code, r²SCAN single point with density of states (7 atoms, 14×14×14 k-mesh, 27×27×27 k-mesh for the density of states): 50 s on 16 vCPUs (AMD EPYC)."]}}